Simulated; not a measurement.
{"formula": "SrFeOSe", "space_group": "Pnma", "property": "altermagnetism and spin splitting", "method": {"name": "r²SCAN", "program": "dft", "known_error": "Its classing of a given order agreed with a second analysis for all 137 antiferromagnets in our tests, so it is as sure as the calculated order and structure."}, "notes": ["In the calculated order, spins are opposed in all of the Fe–Fe pairs at 3.31 Å and in none at 4.15 Å. The real crystal's pattern can be another.", "The remaining notes are on the crystal's structure and ground state.", "r²SCAN can choose the wrong magnetic order, or give one to a crystal that really has none.", "r²SCAN puts the magnetic metals Cr, Fe and Co too low in energy beside many of their compounds, so this crystal's energy above the hull may be too high."], "caution": "The crystal's structure or ground state is in some doubt; see the notes after the results.", "structure": {"cell": {"a": 6.147, "b": 4.152, "c": 13.07}, "sites": [["Sr", "4c", 0.2445, 0.25, 0.0878], ["Fe", "4c", 0.1358, 0.25, 0.7974], ["O", "4c", 0.3293, 0.25, 0.6849], ["Se", "4c", 0.2438, 0.25, 0.401]], "relaxed_in": "r²SCAN", "starting_structure": "a calculated one from the Open Quantum Materials Database"}, "values": {"is_altermagnet": false, "largest_spin_moment_within_a_sphere_μB": 3.04, "best_other_order_less_best_altermagnet_meV_per_magnetic_atom": -2.0}, "ground_state": {"method": "r²SCAN", "program": "dft", "energy_above_hull_meV_per_atom": 77, "magnetic_order": "antiferromagnetic"}, "notes_on_the_results": {"notes": ["It isn't an altermagnet, since an inversion takes one spin's atoms to the other's, which makes the two spins' bands the same at every k-point. Of the orders that were searched, the best altermagnet lies 2 meV per Fe higher. That compares the best order of each sort on the structure and k-points of the search's rougher runs, and so leaves out what each gains by relaxing.", "The remaining notes are on the crystal's structure and ground state.", "Without a U, the gap in r²SCAN of a compound with moments on an open d shell can be several times too narrow."]}}